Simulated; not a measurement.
{"formula": "Ca3Ce2TiP6", "space_group": "C2/m", "property": "orbital make-up of the electronic states", "method": {"name": "r²SCAN, with Löwdin's projections of the states", "program": "our DFT code", "known_error": "In our tests on 61 crystals, our DFT code and VASP agreed within 0.05 eV on a centre and 1 point on a share nine times in ten, but another choice of orbitals often changes a share by 10 to 60% of itself, and typically moves a centre by 0.1 eV, or by 0.3 for an early metal's d and 0.7 for a metal's p."}, "notes": ["Our DFT code projects the states on free atoms' orbitals, made orthogonal by Löwdin's method, and our own script averages over energy, so counts and shares are approximate.", "A shell's centre is the mean energy of the middle 80% of its filled states, over all its element's atoms, and its marks are the means around their 10% and 90% points. Its count includes its share of the bonds, so a formally empty shell has one too.", "The shares of the highest filled and the lowest empty state are means over any states that are degenerate with them. Those within 0.3 eV can differ, since a flatter band nearby can outweigh that state.", "The rest of the states lies in shells that aren't named, such as most elements' outer s, or in no orbital, as between the atoms. Most metals' empty p shells aren't projected on, so their neighbours' counts and shares take in part of that weight.", "The empty d shell of Ca is projected on for the shares, and not for the counts.", "The d shells of Ca and Ce are wide enough to take in part of the neighbours' states, so their weight in the filled states can be too high.", "These states are calculated without spin–orbit coupling, which would split Ce 4f.", "The remaining notes are on the crystal's structure and ground state.", "r²SCAN leaves the 4f electron of trivalent Ce at the Fermi level, which can make an insulator a metal. A partly filled 4f shell has several states in r²SCAN, and a calculation can end in one that is up to 0.1 eV per atom above the lowest."], "caution": "The crystal's structure or ground state is in some doubt; see the notes after the results.", "structure": {"cell": {"a": 6.932, "b": 12.014, "c": 7.009, "beta": 109.39}, "sites": [["Ca", "2a", 0, 0, 0], ["Ca", "4g", 0, 0.3305, 0], ["Ce", "4h", 0, 0.1662, 0.5], ["Ti", "2d", 0, 0.5, 0.5], ["P", "4i", 0.264, 0, 0.7243], ["P", "8j", 0.2309, 0.3438, 0.7248]], "relaxed_in": "r²SCAN", "starting_structure": "a calculated one from the Alexandria database"}, "values": {"filled_shells": {"Ce 5d": {"electrons_per_atom": 2.4, "centre_eV": null, "lower_mark_eV": null, "upper_mark_eV": -0.9}, "Ce 4f": {"electrons_per_atom": 1.0, "centre_eV": -0.7, "lower_mark_eV": -1.9, "upper_mark_eV": -0.3}, "Ti 3d": {"electrons_per_atom": 2.6, "centre_eV": -1.95, "lower_mark_eV": null, "upper_mark_eV": -1.1}, "P 3p": {"electrons_per_atom": 4.1, "centre_eV": -1.68, "lower_mark_eV": -3.0, "upper_mark_eV": -0.5}}, "shares_within_0.3_eV_of_the_valence_band_top_percent": {"P 3p": 55, "Ce 4f": 34, "Ca 3d": 4, "Ce 5d": 4, "Ti 3d": 1, "the rest": 2}, "shares_within_0.3_eV_of_the_conduction_band_bottom_percent": {"Ce 4f": 71, "Ti 3d": 13, "Ca 3d": 6, "Ce 5d": 5, "P 3p": 2, "the rest": 2}, "shares_of_the_highest_filled_state_percent": {"Ce 4f": 51, "P 3p": 47, "the rest": 1}, "shares_of_the_lowest_empty_state_percent": {"Ti 3d": 34, "Ce 5d": 25, "Ca 3d": 25, "Ce 4f": 7, "P 3p": 4, "the rest": 5}}, "ground_state": {"method": "r²SCAN", "program": "our DFT code", "energy_above_hull_meV_per_atom": 56, "magnetic_order": "none"}, "notes_on_the_results": {"notes": ["Part of Ce 5d lies far down, among the s bands, which pull its lower mark down to −9.2 eV, and can pull its centre too, which comes out at −2.89 eV, so neither is given as a value.", "Part of Ti 3d lies far down, among the s bands, which pull its lower mark down to −4.9 eV, so that isn't given as a value.", "Energies are from the valence-band top, and states are counted down to −12 eV, or −17 for Ce 5d, Ti 3d and P 3p. A shell may have gaps between its marks, so its centre is a mean and needn't be a level. Weight in a distant band can pull a mark far out, and the centre too.", "The remaining notes are on the crystal's structure and ground state.", "In r²SCAN, a gap as narrow as this crystal's is often half the real one, or less.", "Its Ce comes out tetravalent, with no moment, which is doubtful in a compound without N, O, F or Cl: in our tests Ce was trivalent in all 30 such compounds that had a gap and a measured structure, though most of their formulas ask for that. So the real crystal, if it exists, may have moments on Ce, and then a narrower gap or none, whatever the method's usual error."]}, "run_times": {"this_property": ["Our DFT code, r²SCAN single point with density of states, 2 runs (12 atoms, 5×5×5 k-mesh, 900-point k-mesh for the density of states): 23 to 47 s each on 16 vCPUs.", "Of these, the runs added for the analysis of the shells (methods run: r²SCAN) used 13 vCPU-minutes.", "Of these, the runs added for the analysis of the band edges (methods run: r²SCAN) used 6.1 vCPU-minutes.", "A calculation may also rest on runs that weren't added for it."]}}